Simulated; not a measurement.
{"formula": "TmSb", "space_group": "Pm-3m", "property": "optical response and colour of a metal", "method": {"name": "r²SCAN+rVV10", "program": "our DFT code", "known_error": "In our tests on 21 metals, its reflectance near 633 nm missed the measured one by 4 percentage points in the median, but by 19 to 28 in copper, TiN and AuAl₂, and in an earlier test by 38 in VN."}, "notes": ["The spectrum is that of independent particles, without local fields or spin–orbit coupling. The free electrons' damping isn't calculated, but taken as 0.1 eV. The transitions between bands are smeared by 0.1 eV, and their lifetimes, which would smooth peaks and dips, are left out.", "A reflectance is a flat surface's at normal incidence, and the colour is that of its mirror reflection in daylight. They and ε are means over polarisations. The film is free-standing and has that mean ε, and the sunlight is AM1.5G. The sphere is far smaller than the wavelength, and a value for a range is a mean over photon energy. The dip is the lowest clear local minimum from 390 to 750 nm, and its place is only rough.", "The 4f electrons of Tm are held in the core, so every transition from or to them is missing.", "The lowest plasmon is taken as the first energy at which ε₁ rises through zero with an ε₂ under 2, or under 5 if that zero is sharp. The strongest peak of energy loss can lie far higher. Over 8 eV ε₁ often grazes zero, so the plasmon can be many eV wide, and another zero could have counted. Its energy hasn't been tested against measurement.", "The remaining notes are on the crystal's structure and ground state.", "Tm is calculated as trivalent, with its 4f electrons held in the core, so their moment and levels are left out. Its PAW file is pslibrary's, regenerated with an added f projector that was set by agreement with VASP.", "The ground state's values with spin–orbit coupling are our DFT code's without it, plus the changes that VASP finds in r²SCAN, since our DFT code can't add it with our PAW files that hold 4f electrons in the core."], "structure": {"cell": {"a": 3.726}, "sites": [["Tm", "1a", 0, 0, 0], ["Sb", "1b", 0.5, 0.5, 0.5]], "relaxed_in": "r²SCAN+rVV10", "starting_structure": "a calculated one from the Open Quantum Materials Database"}, "values": {"unscreened_plasma_energy_of_free_electrons_eV": 4.43, "lowest_plasmon_eV": 15.67, "interband_onset_eV": null, "reflectance_percent": {"450 nm": 42, "550 nm": 35, "633 nm": 25, "650 nm": 26}, "permittivity_at_633_nm": {"ε1": 3.1, "ε2": 5.3}, "dip_in_reflectance": {"wavelength_nm": 630, "reflectance_percent": 25}, "interband_ε2": {"0.5 eV": 93, "0.75 eV": 44, "1 eV": 18, "1.25 eV": 9.1, "1.5 eV": 6.4, "2 eV": 5.2, "3 eV": 14, "5 eV": 7.7}, "colour_CIELAB": {"L*": 65, "a*": -8, "b*": -11, "C*": 14}, "sunlight_absorbed_by_an_opaque_piece_percent": 45, "daylight_through_a_10_nm_film_percent": 44, "absorption_of_a_small_sphere_in_water_um2_per_um3": {"400 to 700 nm": 14, "700 to 1350 nm": 12}, "mean_interband_ε2_from_800_to_2500_nm": 28}, "ground_state": {"method": "r²SCAN+rVV10", "program": "our DFT code", "energy_above_hull_meV_per_atom": 444, "magnetic_order_without_4f_moments": "none"}, "notes_on_the_results": {"notes": ["The mean ε₁ first rises through zero at 1.81 eV, but with an ε₂ of 5.4 that is too damped to count as a plasmon. The lowest zero that is sharp, or has little loss, is the plasmon at 15.67 eV.", "Up to 8 eV, the mean ε₂ of the transitions between bands has a local peak of 17 at 3.7 eV. It is already over 1 at 0.3 eV, the lowest energy that is looked at, so no onset is given. A clear window, in which it stays under 1 just above the plasmon, is looked for only where the plasmon lies under 5 eV.", "Between 0.5 and 5 eV, a small sphere of it in water absorbs with its most prominent peak at 1.70 eV, where its cross-section for each volume is 31 μm² per μm³ and ε is −2.5 + 5.8i. By 5 eV that cross-section has risen further, to 68. The sphere's plasmon needs ε₁ near −3.5 and a small ε₂.", "The remaining notes are on the crystal's structure and ground state.", "The crystal lies 444 meV per atom above another structure of this formula, a measured one (COD 9008752) in space group Fm-3m."]}, "run_times": {"this_property": ["Our DFT code, r²SCAN+rVV10 single point with independent-particle optics (2 atoms, 1,024 k-points, 35 bands, k·p interpolation between the k-points): 29 s on 4 vCPUs (Intel Xeon)."]}}